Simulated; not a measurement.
{"formula": "TiRh2Au", "space_group": "P4/mmm", "property": "plasma frequency and Fermi velocity", "method": {"name": "r²SCAN", "program": "The DFT code and BoltzTraP2 26.3.1", "known_error": "In our tests on 28 metals, its plasma frequencies missed the measured ones by 13% in the median and were mostly too high, most of all in the magnets Fe and FeSn, at 1.7 and 2.6 times the measured."}, "notes": ["BoltzTraP2 interpolated the bands from 320 irreducible k-points. The sums over the Fermi surface are at 300 K, without spin–orbit coupling. The plasma frequency is Drude's, unscreened. All electrons are taken to have one mean free path λ, which isn't calculated. Correlations that make electrons heavier are left out.", "These are the figures of the magnetic order that is given, and can change much with that order."], "caution": "The crystal's structure or ground state is in some doubt; see the notes after the results.", "values": {"plasma_frequency_eV": 4.07, "rms_fermi_velocity_1e5_m_per_s": 3.83, "resistivity_times_mean_free_path_1e-16_ohm_m2": 12.6, "lowest_plasma_frequency_eV": 3.68, "highest_plasma_frequency_eV": 4.26, "resistivity_times_mean_free_path_along_best_axis_1e-16_ohm_m2": 11.3, "resistivity_times_mean_free_path_along_worst_axis_1e-16_ohm_m2": 16.2, "spin_polarisation_of_current_percent": -33}, "structure": {"cell": {"a": 3.969, "c": 3.75}, "sites": [["Ti", "1a", 0, 0, 0], ["Rh", "2e", 0, 0.5, 0.5], ["Au", "1c", 0.5, 0.5, 0]], "relaxed_in": "r²SCAN", "starting_structure": "a calculated one from the Alexandria database"}, "ground_state": {"method": "r²SCAN", "program": "dft", "energy_above_hull_meV_per_atom": 18, "magnetic_order": "ferromagnetic", "kind_of_order_is_decided_in_this_method": false}, "notes_on_the_results": {"notes": ["The plasma frequency is 4.26 eV in the ab plane and 3.68 along c, with a root mean square of 4.07.", "The resistivity times λ is 11.3 × 10⁻¹⁶ Ω m² in the ab plane and 16.2 along c, with a harmonic mean of 12.6.", "The mean plasma frequency is 2.36 eV for the majority spin and 3.32 eV for the minority spin, which add in squares. In these sums the two spins have 0.25 and 0.38 states per eV and atom, with root-mean-square velocities of 3.51 and 4.02 × 10⁵ m/s. With one relaxation time, the current's spin polarisation is 33%, in favour of the minority spin.", "The remaining notes are on the crystal's structure and ground state.", "The magnetic order is undecided, since the lowest states are too close to rank with confidence. DFT often gives a metal weak moments that the real one lacks, so this one's may not be real."]}, "run_times": {"this_property": ["r²SCAN single point with band energies, 3 runs (4 atoms, 3,528 k-points, spin-polarised): from 12 s (bands at 128 k-points) to 13 s (bands at 320 k-points) on 16 vCPUs (AMD EPYC), summing to 37 s.", "BoltzTraP2, band interpolation and Boltzmann transport, 2 runs (4 atoms, 12 bands): 14 s (128 irreducible k-points) and 15 s (320 irreducible k-points) on 4 vCPUs (AMD EPYC).", "Together these used 12 vCPU-minutes."]}}